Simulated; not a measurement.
{"formula": "Zn2MnN3", "space_group": "Cmc2_1", "property": "refractive index and optical absorption", "method": {"name": "r²SCAN by independent particles, moved to HSE06's gap, without excitons, local fields, phonons or spin–orbit coupling", "program": "dft", "known_error": "We have no test on magnets, and in our tests on 54 other crystals with direct gaps over 1.2 eV, it missed the refractive index measured below the gap by 3% on average."}, "notes": ["HSE06 can hold up moments and open a false gap in a compound that is really a metal, as many with one d electron or a mixed valence are.", "The onsets share the error of HSE06's gap. In our tests on 44 magnetic insulators of 3d metals, HSE06 missed the measured gap, mostly an edge of absorption, by 0.7 eV on average, and was usually too wide.", "The remaining notes are on the crystal's structure and ground state.", "r²SCAN can choose the wrong magnetic order, or give one to a crystal that really has none."], "caution": "Some of these results are doubtful; see the notes after them.", "values": {"refractive_index_at_long_wavelengths": 3.05, "electronic_permittivity": 9.32, "refractive_index_at_589_nm": 3.5, "refractive_index_at_589_nm_by_polarisation": {"along a": 3.65, "along b": 3.39, "along c": 3.46}, "birefringence_at_long_wavelengths": 0.264, "birefringence_at_589_nm": 0.286, "abbe_number": null, "onset_of_direct_absorption_at_1_per_μm_eV": 1.59, "onset_above_band_gap_eV": 0.1, "onset_of_direct_absorption_at_10_per_μm_eV": 2.33, "direct_absorption_at_589_nm_per_μm": 7.5, "efficiency_of_an_ideal_solar_cell_0.5_μm_thick_by_direct_absorption_percent": 27.9}, "structure": {"cell": {"a": 9.449, "b": 5.494, "c": 5.17}, "sites": [["Zn", "8b", 0.1647, 0.1677, 0], ["Mn", "4a", 0, 0.3343, 0.4875], ["N", "4a", 0, 0.3613, 0.8431], ["N", "8b", 0.1522, 0.1814, 0.3894]], "relaxed_in": "r²SCAN", "starting_structure": "a calculated one from the Alexandria database"}, "ground_state": {"method": "r²SCAN", "program": "dft", "energy_above_hull_meV_per_atom": 40, "magnetic_order": "antiferromagnetic"}, "notes_on_the_results": {"notes": ["Every transition is moved up by 1.06 eV, which makes the least direct gap 1.57 eV, as in HSE06. The band gap in HSE06 is 1.48 eV, and without phonons nothing is absorbed between the two.", "The transition across r²SCAN's least direct gap is weak: its Kane energy 2|p|²/m is 0.03 eV, as a mean over polarisations (0.05 along a, 0.00 along b and 0.03 along c). The first transition at that point whose mean Kane energy is 1 eV or more lies 2.99 eV higher.", "Some polarisation reaches 1 per μm at 1.57 eV, and at 1.71 eV all of them do, a spread of 0.14 eV. By axis, it is first reached at 1.57 eV along a, 1.70 eV along b and 1.58 eV along c.", "Up to 9 eV, the mean ε₂, smoothed by 0.1 eV, has peaks of 11 at 3.1 eV and 11 at 4.1 eV.", "Light of 589 nm lies above the direct gap, so the index there is the real part of a complex one, which we haven't tested and which can change fast with the wavelength. The mean index rises by 0.2840 from 656 to 486 nm, for an Abbe number of 8.8, which doesn't count, since the crystal absorbs at or near those wavelengths.", "Sunlight (AM1.5G) offers 29.5 mA/cm² above the band gap of 1.48 eV, of which a film 500 nm thick on a mirror, with no reflection at its front, absorbs 25.6 by direct transitions. With only the radiative loss of a perfect absorber with that gap, a film's efficiency would be 27.9%. That is as uncertain as the absorption near the edge.", "The shift exceeds the gap that it corrects, so the strength of the absorption near the edge is uncertain. Where that absorption is strong, the index is uncertain too, even at long wavelengths. In a magnet one shift for all transitions is crude, and those within an ion's own shell, which colour many such crystals, are missing. Its magnetic order, with its orbitals, has less symmetry than the given structure, and so adds to any difference between polarisations. Domains, or warmth, would average that part out.", "The order of its spins splits polarisations that the given structure makes alike, so the spread of the onsets is unsure, and the birefringence may owe something to that order.", "The remaining notes are on the crystal's structure and ground state.", "Without a U, the gap in r²SCAN of a compound with moments on an open d shell can be several times too narrow."]}, "run_times": {"this_property": ["HSE06 single point with band energies (24 atoms, 32 k-points, bands at 7 k-points, spin-polarised): 1.8 min on 16 vCPUs (AMD EPYC).", "r²SCAN single point with independent-particle optics (24 atoms, 336 k-points, 168-point k-mesh for the optics, 191 bands, k·p interpolation between the k-points, spin-polarised): 2.4 min on 16 vCPUs (AMD EPYC).", "r²SCAN single point with independent-particle optics (24 atoms, 336 k-points, 1 k-point for the optics, 50 empty bands, spin-polarised): 1.8 min on 16 vCPUs (AMD EPYC).", "Together these used 96 vCPU-minutes."]}}